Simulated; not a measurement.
{"formula": "Cs2Th(NO3)6", "space_group": "P2_1/c", "property": "electric field gradients and quadrupole couplings", "method": {"name": "r²SCAN", "program": "dft", "known_error": "In our tests on 74 crystals, 83 quadrupole couplings of various elements lay typically 10% from the measured ones, and within 25% four times in five, though small ones can be far off."}, "notes": ["The gradients are for atoms at rest. Vzz is the tensor's principal value of largest size. A coupling is the size of eQVzz/h, for the isotope's tabulated quadrupole moment Q (Stone, IAEA, INDC(NDS)-0833, 2021). A site's number counts its element's sites in the structure's order.", "Spin–orbit coupling is left out, which can move the gradients at and beside Th. In our tests it moved some heavy elements' by next to nothing, and Bi's in Bi₂Se₃ by over half.", "We haven't compared a gradient at Th with measurement, so the known error doesn't cover it.", "The remaining notes are on the crystal's structure and ground state.", "The gap in r²SCAN is typically 20 to 30% too narrow, by our tests."], "caution": "Some of these results are doubtful; see the notes after them.", "structure": {"cell": {"a": 8.278, "b": 7.236, "c": 15.675, "beta": 120.63}, "sites": [["Cs", "4e", 0.355, 0.2387, 0.3383], ["Th", "2a", 0, 0, 0], ["N", "4e", 0.115, 0.7387, 0.8913], ["N", "4e", 0.2051, 0.7467, 0.1758], ["N", "4e", 0.3353, 0.2444, 0.062], ["O", "4e", 0.0205, 0.6136, 0.3519], ["O", "4e", 0.0309, 0.7303, 0.1147], ["O", "4e", 0.1402, 0.6247, 0.8429], ["O", "4e", 0.1771, 0.7211, 0.9836], ["O", "4e", 0.2263, 0.2309, 0.5956], ["O", "4e", 0.282, 0.6078, 0.6654], ["O", "4e", 0.2955, 0.633, 0.2392], ["O", "4e", 0.3107, 0.0934, 0.0141], ["O", "4e", 0.4536, 0.1449, 0.5725]], "relaxed_in": "r²SCAN", "starting_structure": "a measured one from the Crystallography Open Database"}, "values": {"sites": {"Cs": {"Vzz_1e21_V_per_m2": 2.96, "asymmetry": 0.82, "isotope": "133Cs", "quadrupole_coupling_size_MHz": 0.245, "highest_NQR_line_MHz": 0.049}, "Th": {"Vzz_1e21_V_per_m2": 8.52, "asymmetry": 0.62, "isotope": "229Th", "quadrupole_coupling_size_MHz": 641, "highest_NQR_line_MHz": 181}, "N1": {"Vzz_1e21_V_per_m2": 0.72, "asymmetry": 0.41, "Vzz_axis": "at 88° to its shortest bond (to O)", "isotope": "14N", "quadrupole_coupling_size_MHz": 0.354, "highest_NQR_line_MHz": 0.302}, "N2": {"Vzz_1e21_V_per_m2": 0.67, "asymmetry": 0.47, "Vzz_axis": "at 85° to its shortest bond (to O)", "isotope": "14N", "quadrupole_coupling_size_MHz": 0.333, "highest_NQR_line_MHz": 0.289}, "N3": {"Vzz_1e21_V_per_m2": 0.7, "asymmetry": 0.38, "Vzz_axis": "at 87° to its shortest bond (to O)", "isotope": "14N", "quadrupole_coupling_size_MHz": 0.344, "highest_NQR_line_MHz": 0.291}, "O1": {"Vzz_1e21_V_per_m2": 21.7, "asymmetry": 0.5, "isotope": "17O", "quadrupole_coupling_size_MHz": 13.4, "highest_NQR_line_MHz": 3.85}, "O2": {"Vzz_1e21_V_per_m2": 21.3, "asymmetry": 0.59, "isotope": "17O", "quadrupole_coupling_size_MHz": 13.2, "highest_NQR_line_MHz": 3.73}, "O3": {"Vzz_1e21_V_per_m2": -21.1, "asymmetry": 0.82, "isotope": "17O", "quadrupole_coupling_size_MHz": 13.1, "highest_NQR_line_MHz": 3.56}, "O4": {"Vzz_1e21_V_per_m2": 21.4, "asymmetry": 0.56, "isotope": "17O", "quadrupole_coupling_size_MHz": 13.3, "highest_NQR_line_MHz": 3.78}, "O5": {"Vzz_1e21_V_per_m2": 21.3, "asymmetry": 0.59, "isotope": "17O", "quadrupole_coupling_size_MHz": 13.2, "highest_NQR_line_MHz": 3.74}, "O6": {"Vzz_1e21_V_per_m2": 21.7, "asymmetry": 0.51, "isotope": "17O", "quadrupole_coupling_size_MHz": 13.4, "highest_NQR_line_MHz": 3.86}, "O7": {"Vzz_1e21_V_per_m2": -21.0, "asymmetry": 0.86, "isotope": "17O", "quadrupole_coupling_size_MHz": 13.0, "highest_NQR_line_MHz": 3.52}, "O8": {"Vzz_1e21_V_per_m2": 21.7, "asymmetry": 0.51, "isotope": "17O", "quadrupole_coupling_size_MHz": 13.4, "highest_NQR_line_MHz": 3.85}, "O9": {"Vzz_1e21_V_per_m2": -20.9, "asymmetry": 0.85, "isotope": "17O", "quadrupole_coupling_size_MHz": 12.9, "highest_NQR_line_MHz": 3.51}}}, "ground_state": {"method": "r²SCAN", "program": "dft", "energy_above_hull_meV_per_atom": 0, "magnetic_order": "none"}, "notes_on_the_results": {"notes": ["By Löwdin's projections, N1's p orbital along the axis of Vzz holds 0.98 electrons, and the two across it 1.07 each on average; N2's p orbital along the axis of Vzz holds 0.98 electrons, and the two across it 1.07 each on average; N3's p orbital along the axis of Vzz holds 0.98 electrons, and the two across it 1.07 each on average. These counts move charge from anions to cations, so they compare only between sites with like neighbours, and to about 0.03 electron. In our tests an imbalance of under 0.2 electron followed the gradient poorly.", "Where the asymmetry is near 1, Vzz's sign and axis say little."]}, "run_times": {"this_property": ["r²SCAN single point with electric field gradients (54 atoms, 48 k-points): 31 s on 16 vCPUs (AMD EPYC).", "r²SCAN single point (54 atoms, 48 k-points): 41 s on 16 vCPUs (AMD EPYC).", "Together these used 19 vCPU-minutes."]}}